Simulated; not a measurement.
{"formula": "RhPt", "space_group": "C2/m", "property": "optical response and colour of a metal", "method": {"name": "r²SCAN", "program": "dft", "known_error": "In our tests on 21 metals, its reflectance near 633 nm missed the measured one by 4 percentage points in the median, but by 19 to 28 in copper, TiN and AuAl₂, and in an earlier test by 38 in VN."}, "notes": ["The spectrum is that of independent particles, without local fields or spin–orbit coupling. The free electrons' damping isn't calculated, but taken as 0.1 eV. The transitions between bands are smeared by 0.1 eV, and their lifetimes, which would smooth peaks and dips, are left out.", "A reflectance is a flat surface's at normal incidence, and the colour is that of its mirror reflection in daylight. They and ε are means over polarisations. The film is free-standing and has that mean ε, and the sunlight is AM1.5G. The sphere is far smaller than the wavelength, and a value for a range is a mean over photon energy.", "The lowest plasmon is taken as the first energy at which ε₁ rises through zero with an ε₂ under 2, or under 5 if that zero is sharp."], "values": {"unscreened_plasma_energy_of_free_electrons_eV": 7.79, "least_unscreened_plasma_energy_over_polarisations_eV": 6.89, "polarisation_of_plasmon_and_onset": "in the direction in which the crystal conducts best", "lowest_plasmon_eV": null, "interband_onset_eV": null, "reflectance_percent": {"450 nm": 76, "550 nm": 81, "633 nm": 81, "650 nm": 81}, "permittivity_at_633_nm": {"ε1": -33, "ε2": 27}, "interband_ε2": {"0.5 eV": 198, "0.75 eV": 88, "1 eV": 60, "1.25 eV": 46, "1.5 eV": 37, "2 eV": 26, "3 eV": 12, "5 eV": 4.2}, "plasmonic_quality_−ε1/ε2_at_633_nm": 1.2, "colour_CIELAB": {"L*": 92, "a*": 0, "b*": 3, "C*": 3}, "sunlight_absorbed_by_an_opaque_piece_percent": 17, "daylight_through_a_10_nm_film_percent": 13, "width_of_hyperbolic_range_eV": 0.0, "absorption_of_a_small_sphere_in_water_um2_per_um3": {"400 to 700 nm": 7.7, "700 to 1350 nm": 1.5}, "mean_interband_ε2_from_800_to_2500_nm": 72}, "structure": {"cell": {"a": 9.078, "b": 2.736, "c": 4.744, "beta": 100.07}, "sites": [["Rh", "4i", 0.1278, 0, 0.3791], ["Pt", "4i", 0.3772, 0, 0.1288]], "relaxed_in": "r²SCAN", "starting_structure": "a calculated one from the Alexandria database"}, "ground_state": {"method": "r²SCAN", "program": "dft", "energy_above_hull_meV_per_atom": 8, "magnetic_order": "none"}, "notes_on_the_results": {"notes": ["The free electrons' plasma energy is 7.79 eV (8.3 at 9° from c, 8.1 along b and 6.9 nearly perpendicular to the bc plane). The plasmon is given for light polarised in the direction in which the crystal conducts best. That polarisation's ε₁ first rises through zero at 7.82 eV, but with an ε₂ of 2.7 that is too damped to count as a plasmon. With such a loss a zero counts only if its width is under a fifth of its energy, and this one's width is more than that energy. That polarisation has no plasmon up to 24 eV.", "For light polarised in the direction in which the crystal conducts best, the ε₂ of the transitions between bands is already over 1 at 0.3 eV, the lowest energy that is looked at, so no onset is given.", "The absorption of a small sphere of it in water has no strong, clear peak between 0.5 and 5 eV, but rises to 116 μm² per μm³ by 5 eV. The sphere's plasmon needs ε₁ near −3.5 and a small ε₂.", "From 7.82 eV to 8 eV, the highest that is looked at, ε₁ is negative for one polarisation and positive for another. But to count as hyperbolic it has to be larger in size than ε₂ in both, and no such range is 0.05 eV wide. Within that stretch it comes nearest at 7.99 eV, where ε is −0.24 + 2.8i along b and 0.08 + 2.7i at 10° from c.", "The remaining notes are on the crystal's structure and ground state.", "The crystal lies 8 meV per atom above another structure of this formula, one from Alexandria in space group I4_1/amd."]}, "run_times": {"this_property": ["r²SCAN single point with independent-particle optics (4 atoms, 1,024 k-points, 77 bands, k·p interpolation between the k-points): 2.6 min on 4 vCPUs (Intel Xeon)."]}}